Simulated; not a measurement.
{"formula": "Ca2Pt4Ga3Ge", "space_group": "P-4m2", "property": "orbital make-up of the electronic states", "method": {"name": "r²SCAN, with Löwdin's projections of the states", "program": "our DFT code", "known_error": "In our tests on 61 crystals, our DFT code and VASP agreed within 0.05 eV on a centre and 1 point on a share nine times in ten, but another choice of orbitals often changes a share by 10 to 60% of itself, and typically moves a centre by 0.1 eV, or by 0.3 for an early metal's d and 0.7 for a metal's p."}, "notes": ["Our DFT code projects the states on free atoms' orbitals, made orthogonal by Löwdin's method, and our own script averages over energy, so counts and shares are approximate.", "A shell's centre is the mean energy of the middle 80% of its filled states, over all its element's atoms, and its marks are the means around their 10% and 90% points. Its count includes its share of the bonds, so a formally empty shell has one too.", "Energies are from the Fermi level, and states are counted down to −12 eV, or −17 for Ga 4s, Ga 4p, Ge 4s and Ge 4p. A shell may have gaps between its marks, so its centre is a mean and needn't be a level. Weight in a distant band can pull a mark far out, and the centre too.", "Densities of states are of both spins, and are converged to about 5%, except beside narrow peaks and in dips. Those at the Fermi level are averaged over about 0.1 eV, so beside a steep edge they take in its tail.", "The rest of the states lies in shells that aren't named, such as most elements' outer s, or in no orbital, as between the atoms. Most metals' empty p shells aren't projected on, so their neighbours' counts and shares take in part of that weight.", "The empty d shell of Ca is projected on for the shares, and not for the counts.", "The d shell of Ca is wide enough to take in part of the neighbours' states, so its weight at the Fermi level can be too high.", "These states are calculated without spin–orbit coupling, which would split Pt 5d."], "values": {"filled_shells": {"Pt 5d": {"electrons_per_atom": 9.0, "centre_eV": -3.77, "lower_mark_eV": -5.6, "upper_mark_eV": -2.2}, "Ga 4s": {"electrons_per_atom": 1.3, "centre_eV": -6.89, "lower_mark_eV": -9.3, "upper_mark_eV": -1.5}, "Ga 4p": {"electrons_per_atom": 2.4, "centre_eV": -3.57, "lower_mark_eV": -7.0, "upper_mark_eV": -0.5}, "Ge 4s": {"electrons_per_atom": 1.4, "centre_eV": -9.06, "lower_mark_eV": -11.2, "upper_mark_eV": -2.3}, "Ge 4p": {"electrons_per_atom": 2.9, "centre_eV": -3.9, "lower_mark_eV": -7.5, "upper_mark_eV": -0.5}}, "states_at_the_fermi_level_per_eV_per_atom": 0.45, "mean_states_per_eV_per_atom_in_ranges_from_the_fermi_level": {"−1.5 to 0 eV": 0.37, "−0.3 to 0 eV": 0.45, "0 to 0.3 eV": 0.37, "0 to 1.5 eV": 0.41}, "shares_at_the_fermi_level_percent": {"Ga 4p": 30, "Pt 5d": 23, "Ca 3d": 18, "Ge 4p": 13, "Ga 4s": 5, "Ge 4s": 1, "the rest": 10}, "states_at_the_fermi_level_per_eV_per_atom_of_its_element": {"Ca 3d": 0.41, "Pt 5d": 0.26, "Ga 4s": 0.068, "Ga 4p": 0.45, "Ge 4s": 0.045, "Ge 4p": 0.59}}, "structure": {"cell": {"a": 4.18, "c": 10.642}, "sites": [["Ca", "2g", 0, 0.5, 0.2526], ["Pt", "1a", 0, 0, 0], ["Pt", "1b", 0.5, 0.5, 0], ["Pt", "2g", 0, 0.5, 0.633], ["Ga", "1c", 0.5, 0.5, 0.5], ["Ga", "2g", 0, 0.5, 0.8656], ["Ge", "1d", 0, 0, 0.5]], "relaxed_in": "r²SCAN", "starting_structure": "a calculated one from the Alexandria database"}, "ground_state": {"method": "r²SCAN", "program": "our DFT code", "energy_above_hull_meV_per_atom": 12, "magnetic_order": "none"}, "notes_on_the_results": {"notes": ["Within 1.5 eV of the Fermi level the density of states, per eV and atom and averaged over about 0.1 eV, is highest (0.49) at −0.10 eV. Within 1.5 eV of the Fermi level it is lowest (0.30) at the lower end of that range."]}, "run_times": {"this_property": ["Our DFT code, r²SCAN single point with density of states, 2 runs (10 atoms, 324 k-points, 1,792-point k-mesh for the density of states): 30 to 33 s each on 16 vCPUs (AMD EPYC).", "Of these, the runs added for the analysis of the shells (methods run: r²SCAN) used 8.8 vCPU-minutes.", "Of these, the runs added for the analysis of the Fermi level (methods run: r²SCAN) used 8.0 vCPU-minutes.", "A calculation may also rest on runs that weren't added for it."]}}